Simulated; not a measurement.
{"formula": "Sc6AgC3", "space_group": "P2_1/m", "property": "electric field gradients and quadrupole couplings", "method": {"name": "r²SCAN", "program": "dft", "known_error": "In our tests on 74 crystals, 83 quadrupole couplings of various elements lay typically 10% from the measured ones, and within 25% four times in five, though small ones can be far off."}, "notes": ["The gradients are for atoms at rest. Vzz is the tensor's principal value of largest size. A coupling is the size of eQVzz/h, for the isotope's tabulated quadrupole moment Q (Stone, IAEA, INDC(NDS)-0833, 2021). A site's number counts its element's sites in the structure's order."], "caution": "Some of these results are doubtful; see the notes after them.", "values": {"sites": {"Sc1": {"Vzz_1e21_V_per_m2": -2.67, "asymmetry": 0.01, "Vzz_axis": "towards a neighbouring C", "isotope": "45Sc", "quadrupole_coupling_size_MHz": 14.2, "highest_NQR_line_MHz": 3.05}, "Sc2": {"Vzz_1e21_V_per_m2": -6.05, "asymmetry": 0.98, "isotope": "45Sc", "quadrupole_coupling_size_MHz": 32.2, "highest_NQR_line_MHz": 6.18}, "Sc3": {"Vzz_1e21_V_per_m2": 6.62, "asymmetry": 0.95, "Vzz_axis": "at 84° to its shortest bond (to C)", "isotope": "45Sc", "quadrupole_coupling_size_MHz": 35.2, "highest_NQR_line_MHz": 6.82}, "Sc4": {"Vzz_1e21_V_per_m2": 1.21, "asymmetry": 0.98, "isotope": "45Sc", "quadrupole_coupling_size_MHz": 6.44, "highest_NQR_line_MHz": 1.24}, "Sc5": {"Vzz_1e21_V_per_m2": 1.73, "asymmetry": 0.43, "Vzz_axis": "at 45° to its shortest bond (to C)", "isotope": "45Sc", "quadrupole_coupling_size_MHz": 9.22, "highest_NQR_line_MHz": 1.94}, "Sc6": {"Vzz_1e21_V_per_m2": 6.17, "asymmetry": 0.04, "Vzz_axis": "at 85° to its shortest bond (to C)", "isotope": "45Sc", "quadrupole_coupling_size_MHz": 32.8, "highest_NQR_line_MHz": 7.03}, "Ag": {"Vzz_1e21_V_per_m2": 16.4, "asymmetry": 0.9}, "C1": {"Vzz_1e21_V_per_m2": 0.86, "asymmetry": 0.03}, "C2": {"Vzz_1e21_V_per_m2": 1.09, "asymmetry": 0.18}, "C3": {"Vzz_1e21_V_per_m2": -0.79, "asymmetry": 0.74}}}, "structure": {"cell": {"a": 9.995, "b": 3.348, "c": 10.675, "beta": 107.92}, "sites": [["Sc", "2e", 0.0449, 0.25, 0.3854], ["Sc", "2e", 0.2548, 0.25, 0.67], ["Sc", "2e", 0.4502, 0.25, 0.2384], ["Sc", "2e", 0.6331, 0.25, 0.0482], ["Sc", "2e", 0.671, 0.25, 0.5609], ["Sc", "2e", 0.8473, 0.25, 0.8538], ["Ag", "2e", 0.1266, 0.25, 0.8919], ["C", "2e", 0.2446, 0.25, 0.2915], ["C", "2e", 0.4559, 0.25, 0.8542], ["C", "2e", 0.8457, 0.25, 0.4649]], "relaxed_in": "r²SCAN", "starting_structure": "a calculated one from the Alexandria database"}, "ground_state": {"method": "r²SCAN", "program": "dft", "energy_above_hull_meV_per_atom": 34, "magnetic_order": "none"}, "notes_on_the_results": {"notes": ["At Ag, C1, C2 and C3, a coarser mesh of k-points may change the gradient by up to a quarter, or by 0.04 × 10²¹ V/m² where it is small.", "Where the asymmetry is near 1, Vzz's sign and axis say little."]}, "run_times": {"this_property": ["r²SCAN single point with electric field gradients, 2 runs (20 atoms): 19 s (270 k-points) and 35 s (576 k-points) on 16 vCPUs (AMD EPYC)."]}}